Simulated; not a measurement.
{"formula": "Zn2NF", "space_group": "I-42d", "property": "second-order optical susceptibility", "method": {"name": "r²SCAN perturbation theory to third order, for the electrons at low frequency with the ions held", "program": "The DFT code, with our own scripts for the figures over directions", "known_error": "In our tests on CdTe, ZnGeP₂, GaAs and ZnO, whose gaps in r²SCAN are under 1.5 eV, the largest entries were 1.2, 1.2, 1.35 and 3.2 times those measured with infrared light (ZnO's by Zu et al., arXiv:2304.14532), and a smaller entry was far rougher."}, "notes": ["The response has local fields but no excitons, and keeps r²SCAN's own gap, which is about 1.3 eV on its k-mesh, though a mesh can miss the band edges.", "d is half of χ⁽²⁾, in Voigt's notation with x, y and z along a, b and c. Symmetry, and Kleinman's at low frequency, gives the entries that aren't listed, and all change sign in the inverted crystal.", "A powder's d is Kurtz and Perry's root mean square over orientations, which ignores phase matching. The largest d is a size, without its sign.", "Miller's ratio is the powder's d over the cube of the mean linear susceptibility.", "The remaining notes are on the crystal's structure and ground state.", "The gap in r²SCAN is typically 20 to 30% too narrow, by our tests."], "caution": "The crystal's structure or ground state is in some doubt; see the notes after the results.", "structure": {"cell": {"a": 4.636, "c": 9.806}, "sites": [["Zn", "8d", 0.1866, 0.25, 0.125], ["N", "4a", 0, 0, 0], ["F", "4b", 0, 0, 0.5]], "relaxed_in": "r²SCAN", "starting_structure": "a calculated one from the Alexandria database"}, "values": {"powder_d_pm_per_V": 2.27, "largest_d_with_pump_and_harmonic_polarised_alike_pm_per_V": 3.1, "light_polarised_for_that_d": "at θ = 55° from z and φ = 45° from x", "d_pm_per_V": {"d14": -2.68}, "refractive_indices_for_light_polarised": {"across c": 2.146, "along c": 2.131}, "miller_ratio_pm_per_V": 0.049}, "ground_state": {"method": "r²SCAN", "program": "dft", "energy_above_hull_meV_per_atom": 29, "magnetic_order": "none"}, "notes_on_the_results": {"notes": ["The remaining notes are on the crystal's structure and ground state.", "The crystal lies 29 meV per atom above another structure of this formula, one from our own calculations in space group Pbam."]}, "run_times": {"this_property": ["r²SCAN DFPT Raman tensors and χ⁽²⁾ with their ground state (8 atoms, 5×5×5 k-mesh, 8×8×8 k-mesh for the density and further k-points of its own for the field's response): 2.7 min on 16 vCPUs (Intel Xeon)."]}}